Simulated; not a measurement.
{"formula": "MoOF4", "space_group": "P2_1/c", "property": "orbital make-up of the electronic states", "method": {"name": "r²SCAN+rVV10, with Löwdin's projections of the states", "program": "our DFT code", "known_error": "In our tests on 61 crystals, our DFT code and VASP agreed within 0.05 eV on a centre and 1 point on a share nine times in ten, but another choice of orbitals often changes a share by 10 to 60% of itself, and typically moves a centre by 0.1 eV, or by 0.3 for an early metal's d and 0.7 for a metal's p."}, "notes": ["Our DFT code projects the states on free atoms' orbitals, made orthogonal by Löwdin's method, and our own script averages over energy, so counts and shares are approximate.", "A shell's centre is the mean energy of the middle 80% of its filled states, over all its element's atoms, and its marks are the means around their 10% and 90% points. Its count includes its share of the bonds, so a formally empty shell has one too.", "What a shell has below the lowest energy that is counted, as in the 2s bands of N, O and F, is left out, so its count can be short.", "Energies are from the valence-band top, and states are counted down to −12 eV. A shell may have gaps between its marks, so its centre is a mean and needn't be a level. Weight in a distant band can pull a mark far out, and the centre too.", "The shares of the highest filled and the lowest empty state are means over any states that are degenerate with them. Those within 0.3 eV can differ, since a flatter band nearby can outweigh that state.", "The rest of the states lies in shells that aren't named, such as most elements' outer s, or in no orbital, as between the atoms. Most metals' empty p shells aren't projected on, so their neighbours' counts and shares take in part of that weight.", "The remaining notes are on the crystal's structure and ground state.", "In a wide-gap oxide of Ti, V, Nb, Ta, Mo or W, the gap in r²SCAN+rVV10 is typically 0 to 15% below the measured edge of absorption, by our tests."], "values": {"filled_shells": {"Mo 4d": {"electrons_per_atom": 3.1, "centre_eV": -3.44, "lower_mark_eV": -4.5, "upper_mark_eV": -1.6}, "O 2p": {"electrons_per_atom": 4.3, "centre_eV": -1.05, "lower_mark_eV": -3.4, "upper_mark_eV": -0.1}, "F 2p": {"electrons_per_atom": 5.4, "centre_eV": -1.89, "lower_mark_eV": -4.0, "upper_mark_eV": -0.5}}, "shares_within_0.3_eV_of_the_valence_band_top_percent": {"F 2p": 52, "O 2p": 44, "Mo 4d": 3, "the rest": 1}, "shares_within_0.3_eV_of_the_conduction_band_bottom_percent": {"Mo 4d": 67, "F 2p": 29, "the rest": 4}, "shares_of_the_highest_filled_state_percent": {"F 2p": 50, "O 2p": 46, "Mo 4d": 3, "the rest": 1}, "shares_of_the_lowest_empty_state_percent": {"Mo 4d": 67, "F 2p": 29, "the rest": 4}}, "structure": {"cell": {"a": 5.364, "b": 16.391, "c": 7.669, "beta": 92.29}, "sites": [["Mo", "4e", 0.2334, 0.1087, 0.0928], ["Mo", "4e", 0.241, 0.6429, 0.0108], ["O", "4e", 0.0624, 0.6399, 0.8307], ["O", "4e", 0.3853, 0.0717, 0.9277], ["F", "4e", 0.0124, 0.1613, 0.3202], ["F", "4e", 0.0889, 0.582, 0.4723], ["F", "4e", 0.1926, 0.2158, 0.0279], ["F", "4e", 0.2305, 0.5375, 0.0917], ["F", "4e", 0.2496, 0.0241, 0.2503], ["F", "4e", 0.3007, 0.753, 0.0377], ["F", "4e", 0.4505, 0.1271, 0.5757], ["F", "4e", 0.5099, 0.1506, 0.2349]], "relaxed_in": "r²SCAN+rVV10", "starting_structure": "a measured one from the Crystallography Open Database"}, "ground_state": {"method": "r²SCAN+rVV10", "program": "our DFT code", "energy_above_hull_meV_per_atom": 0, "magnetic_order": "none"}, "notes_on_the_results": {"notes": ["The remaining notes are on the crystal's structure and ground state.", "Its volume ends 8% smaller than in the measured structure from which it began. The calculation leaves out thermal and zero-point expansion."]}, "run_times": {"this_property": ["Our DFT code, r²SCAN+rVV10 single point with density of states (48 atoms, 60 k-points, 352-point k-mesh for the density of states): 2.5 min on 16 vCPUs (AMD EPYC)."]}}